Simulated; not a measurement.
{"material": "amorphous PrTaO₄ on GaN", "family": "amorphous insulators on GaN and silicon carbide", "design": {"channel": "GaN", "host": "Pr", "guest": "Ta", "share": 0.5, "nitrogen": 0}, "what": "one cell of amorphous PrTaO₄", "formula": "Pr16Ta16O64", "method": "Quenched from the melt with the learned potential PET-MAD, which also gave the vibrations, and relaxed with its cell in r²SCAN (our DFT code). The gap with vibrations is from one snapshot, so its difference from the gap at rest is noisy. A gap is at Γ. It passes over one filled level for every 20 anions, and up to as many empty ones that are spread over fewer than ten atoms. The optical permittivity is from r²SCAN in VASP.", "check_against_measurements": {"summary": "Barriers for holes were compared with 18 photoemission values from three groups, mostly of simple oxides on GaN. A change of insulator within one group's values was 0.63 eV off, against 1.03 eV for predicting no change, but among the metal oxides alone it was hardly better than predicting no change. Barriers for electrons failed the same check (1.6 eV off, no better than no change), and oxynitrides, the interface's own dipole and the other properties are unchecked.", "properties": {"barrier for holes": {"bar": "missed, with an error in a change of 0.63 eV, where 0.5 was allowed and predicting no change gives 1.03", "least_change_taken_as_resolved": "0.65 eV"}}, "failed": {"barrier for electrons": "an error in a change of 1.63 eV, against a bar of 0.50 and 1.60 for predicting no change"}}, "known_limit": "Against 12 measured cases on GaN and SiC, ten of this method's conduction edges were within about 0.8 eV, as often high as low. MgO's was about 3 eV too low, and that of an oxide of Al and Ti 1.5 eV too high. So a change in the barrier for electrons between insulators was no better than predicting none. Where our DFT code holds a lanthanide's 4f shell in the core, it uses pslibrary's PAW files with an added f projector. That projector was set by agreement with VASP, so a repeat in VASP isn't wholly independent.", "caveats": ["The learned potential treated Pr as La. DFT has Pr with its 4f shell in the core, so the edges leave out any 4f levels.", "By our own rule, a cell is partly crystallised if its cations' strongest Bragg peak is over half a perfect crystal's. Glassy ones have 0.15 to 0.4 of it, and some lie between.", "The hybrid's gaps of these glasses can miss those of real films by about 2 eV either way. Silica's is 9.9 eV against a measured 8.9 (Afanas'ev and Stesmans, 2000), and MgO's barriers on GaN are 2.3 eV for holes and 0.1 for electrons, against a measured 1.2 and 2.8 (Supardan and colleagues, 2019)."], "quench_ps": 13.8, "partly_crystallised": false, "density_g_cm3": 6.988, "optical_permittivity_zz": 3.899, "gap_ev": {"r2scan": 4.574, "hse06": 5.509, "dielectric_dependent_pbe0": 6.34, "dielectric_dependent_pbe0_with_vibrations": 6.183}, "cations": {"Pr": {"anions_around": 7.125, "median_bond_angstrom": 2.479}, "Ta": {"anions_around": 5.5, "median_bond_angstrom": 1.955}}, "largest_force_left_ev_angstrom": 0.053, "structure_from_learned_potential": {"lattice_angstrom": [[11.423, 0.0, 0.0], [0.0, 11.423, 0.0], [0.0, 0.0, 11.423]], "sites_fractional": [["Pr", 0.2919, 0.5206, 0.7574], ["O", 0.5078, 0.2017, 0.5543], ["Pr", 0.1351, 0.5724, 0.1703], ["O", 0.7038, 0.7496, 0.1928], ["O", 0.4341, 0.5014, 0.1987], ["O", 0.9962, 0.3342, 0.5475], ["Pr", 0.5246, 0.6695, 0.0868], ["Pr", 0.9286, 0.0408, 0.0772], ["Ta", 0.0895, 0.2749, 0.1662], ["Pr", 0.3964, 0.0937, 0.0463], ["Ta", 0.4123, 0.8988, 0.3233], ["Ta", 0.7574, 0.5111, 0.4833], ["Ta", 0.1168, 0.1818, 0.8939], ["O", 0.3455, 0.8079, 0.4757], ["O", 0.566, 0.7865, 0.6505], ["O", 0.2973, 0.9236, 0.9819], ["O", 0.0743, 0.8028, 0.4771], ["O", 0.6453, 0.5343, 0.8602], ["Pr", 0.7333, 0.6857, 0.7391], ["O", 0.5521, 0.9116, 0.4123], ["O", 0.4526, 0.3931, 0.7268], ["O", 0.1224, 0.7096, 0.9434], ["O", 0.7279, 0.518, 0.1405], ["O", 0.4826, 0.9766, 0.1951], ["O", 0.4543, 0.7443, 0.2662], ["O", 0.1406, 0.9137, 0.7034], ["Pr", 0.8806, 0.196, 0.433], ["O", 0.2541, 0.8862, 0.2319], ["O", 0.5478, 0.0524, 0.8711], ["Ta", 0.5593, 0.3616, 0.5805], ["O", 0.6954, 0.3136, 0.9382], ["O", 0.2367, 0.1918, 0.5751], ["O", 0.0072, 0.421, 0.1495], ["O", 0.1955, 0.5808, 0.3541], ["O", 0.0501, 0.1699, 0.7336], ["Pr", 0.8596, 0.4386, 0.9962], ["O", 0.2033, 0.4401, 0.5903], ["O", 0.6305, 0.5184, 0.6074], ["O", 0.8153, 0.8652, 0.5423], ["O", 0.708, 0.0309, 0.07], ["Ta", 0.6736, 0.9555, 0.9211], ["O", 0.181, 0.1612, 0.0772], ["O", 0.97, 0.7994, 0.8082], ["O", 0.3851, 0.6233, 0.6055], ["Pr", 0.6854, 0.9552, 0.2569], ["O", 0.9922, 0.0225, 0.4963], ["O", 0.3377, 0.0412, 0.387], ["Pr", 0.1955, 0.9738, 0.516], ["O", 0.5956, 0.8183, 0.9573], ["O", 0.0017, 0.2553, 0.9946], ["Ta", 0.2177, 0.8326, 0.0825], ["O", 0.1211, 0.6446, 0.6871], ["O", 0.4564, 0.4097, 0.4638], ["O", 0.8003, 0.1455, 0.6499], ["O", 0.4451, 0.4991, 0.9592], ["O", 0.853, 0.5938, 0.5882], ["O", 0.8192, 0.0992, 0.8829], ["Pr", 0.0508, 0.5788, 0.4948], ["O", 0.3123, 0.753, 0.7786], ["O", 0.0504, 0.0333, 0.9097], ["O", 0.9018, 0.7133, 0.3552], ["O", 0.9306, 0.6476, 0.1215], ["Ta", 0.9448, 0.7471, 0.9788], ["O", 0.2773, 0.1426, 0.8717], ["Ta", 0.1262, 0.2996, 0.6388], ["Ta", 0.7792, 0.2317, 0.7926], ["Ta", 0.1383, 0.7717, 0.7818], ["O", 0.1663, 0.3441, 0.8003], ["Pr", 0.3934, 0.5996, 0.3981], ["O", 0.4587, 0.2862, 0.9627], ["O", 0.7096, 0.3451, 0.4943], ["Pr", 0.9353, 0.9903, 0.7249], ["O", 0.8811, 0.3512, 0.7981], ["Pr", 0.3522, 0.2414, 0.3889], ["Pr", 0.6449, 0.9932, 0.5743], ["O", 0.7358, 0.9091, 0.77], ["O", 0.228, 0.4053, 0.0771], ["Ta", 0.7956, 0.6273, 0.2429], ["O", 0.0492, 0.8556, 0.0859], ["O", 0.8945, 0.9457, 0.2834], ["O", 0.9675, 0.1861, 0.2303], ["O", 0.4088, 0.2562, 0.1853], ["O", 0.8738, 0.4875, 0.3663], ["O", 0.8669, 0.623, 0.9015], ["Ta", 0.9307, 0.8678, 0.4258], ["O", 0.3903, 0.9597, 0.6462], ["O", 0.1767, 0.2997, 0.3009], ["O", 0.8359, 0.8655, 0.9853], ["Ta", 0.5635, 0.3952, 0.8697], ["Ta", 0.4066, 0.7889, 0.6377], ["Pr", 0.4133, 0.1422, 0.733], ["O", 0.7242, 0.0819, 0.414], ["O", 0.2969, 0.6894, 0.0901], ["O", 0.6742, 0.6025, 0.3762], ["O", 0.6253, 0.2856, 0.7366], ["Ta", 0.3885, 0.3902, 0.0896]]}, "structure_after_r2scan": {"lattice_angstrom": [[11.451, 0.122, -0.12], [0.122, 11.454, 0.124], [-0.12, 0.124, 11.188]], "sites_fractional": [["Pr", 0.2899, 0.5153, 0.7575], ["O", 0.5122, 0.1981, 0.5517], ["Pr", 0.1391, 0.5675, 0.1562], ["O", 0.7025, 0.7511, 0.1975], ["O", 0.4355, 0.4983, 0.2034], ["O", 0.9892, 0.3368, 0.5408], ["Pr", 0.5289, 0.6671, 0.0944], ["Pr", 0.9254, 0.0434, 0.0763], ["Ta", 0.0849, 0.2746, 0.1643], ["Pr", 0.3958, 0.0978, 0.0444], ["Ta", 0.4144, 0.8979, 0.3252], ["Ta", 0.7624, 0.5051, 0.4861], ["Ta", 0.1154, 0.18, 0.8932], ["O", 0.3434, 0.8076, 0.4782], ["O", 0.565, 0.7838, 0.6566], ["O", 0.2962, 0.9264, 0.9882], ["O", 0.0768, 0.8058, 0.4744], ["O", 0.6528, 0.5277, 0.8588], ["Pr", 0.7359, 0.6822, 0.7372], ["O", 0.5541, 0.9079, 0.4173], ["O", 0.4536, 0.3892, 0.7235], ["O", 0.1233, 0.7059, 0.9559], ["O", 0.7241, 0.5267, 0.1356], ["O", 0.4812, 0.9709, 0.1905], ["O", 0.4581, 0.7425, 0.2728], ["O", 0.1407, 0.9091, 0.7018], ["Pr", 0.8756, 0.193, 0.4328], ["O", 0.2517, 0.8837, 0.2425], ["O", 0.5436, 0.0514, 0.8671], ["Ta", 0.5613, 0.3589, 0.5751], ["O", 0.7022, 0.3078, 0.9393], ["O", 0.2342, 0.1917, 0.5711], ["O", 0.0057, 0.4206, 0.1349], ["O", 0.1876, 0.5882, 0.3472], ["O", 0.0469, 0.1719, 0.7291], ["Pr", 0.8517, 0.4429, 0.9877], ["O", 0.197, 0.4433, 0.5844], ["O", 0.634, 0.5114, 0.6061], ["O", 0.8218, 0.8726, 0.5507], ["O", 0.7059, 0.0344, 0.0703], ["Ta", 0.672, 0.953, 0.9225], ["O", 0.183, 0.1654, 0.0773], ["O", 0.9734, 0.8045, 0.8151], ["O", 0.3856, 0.6212, 0.6086], ["Pr", 0.683, 0.9505, 0.2567], ["O", 0.9937, 0.0268, 0.4975], ["O", 0.3414, 0.0425, 0.3859], ["Pr", 0.1975, 0.9731, 0.5123], ["O", 0.5943, 0.8189, 0.9619], ["O", 0.9947, 0.2488, 0.9925], ["Ta", 0.2182, 0.8335, 0.0884], ["O", 0.1187, 0.6442, 0.6919], ["O", 0.4508, 0.4092, 0.4606], ["O", 0.8006, 0.1459, 0.6452], ["O", 0.4504, 0.4997, 0.9562], ["O", 0.8542, 0.5913, 0.5933], ["O", 0.822, 0.0945, 0.8818], ["Pr", 0.0481, 0.5881, 0.493], ["O", 0.313, 0.7443, 0.7865], ["O", 0.0544, 0.0319, 0.9092], ["O", 0.8943, 0.7212, 0.3636], ["O", 0.9348, 0.6493, 0.131], ["Ta", 0.9453, 0.752, 0.9849], ["O", 0.2771, 0.1464, 0.8693], ["Ta", 0.1222, 0.302, 0.6327], ["Ta", 0.785, 0.232, 0.7911], ["Ta", 0.1404, 0.7693, 0.7876], ["O", 0.1608, 0.3454, 0.7971], ["Pr", 0.3811, 0.6007, 0.397], ["O", 0.4683, 0.286, 0.9659], ["O", 0.7102, 0.3416, 0.4869], ["Pr", 0.9371, 0.9909, 0.7213], ["O", 0.8784, 0.3568, 0.7911], ["Pr", 0.3508, 0.2416, 0.3882], ["Pr", 0.6466, 0.9948, 0.5769], ["O", 0.7361, 0.9082, 0.771], ["O", 0.2341, 0.4084, 0.0645], ["Ta", 0.799, 0.6261, 0.2447], ["O", 0.0485, 0.8603, 0.0886], ["O", 0.8933, 0.951, 0.2791], ["O", 0.9683, 0.1862, 0.2346], ["O", 0.4081, 0.2528, 0.1868], ["O", 0.8794, 0.495, 0.3642], ["O", 0.866, 0.6301, 0.9047], ["Ta", 0.9309, 0.873, 0.4266], ["O", 0.3829, 0.9558, 0.6494], ["O", 0.1766, 0.309, 0.297], ["O", 0.8327, 0.8676, 0.9928], ["Ta", 0.5667, 0.3918, 0.8679], ["Ta", 0.4061, 0.7849, 0.6434], ["Pr", 0.409, 0.1383, 0.7261], ["O", 0.7206, 0.0791, 0.4086], ["O", 0.3024, 0.6914, 0.0969], ["O", 0.6771, 0.5978, 0.377], ["O", 0.6293, 0.2837, 0.7354], ["Ta", 0.3931, 0.3912, 0.0893]]}, "run_times": ["r²SCAN and HSE06 on the channel's crystal in our DFT code (4 atoms): 11 s on 16 vCPUs (Intel Xeon).", "melt, quench and vibrations of the glass with PET-MAD, 6 runs (96 atoms): 1,605 to 1,787 s each on 4 vCPUs (AMD EPYC).", "r²SCAN relaxation of the glass in our DFT code, 6 runs (96 atoms): 270 to 1,523 s each on 16 vCPUs (Intel Xeon).", "levels of the glass in our DFT code, once with HSE06 and twice with dielectric-dependent PBE0, 6 runs (96 atoms): 278 to 512 s each on 16 vCPUs (Intel Xeon).", "melt and quench of the insulator on the channel with PET-MAD, 10 runs (279 atoms): 1,014 to 1,425 s each on 16 vCPUs (AMD EPYC).", "r²SCAN relaxation of the stack in our DFT code, 10 runs (369 atoms): 547 to 2,892 s each on 16 vCPUs (Intel Xeon)."]}